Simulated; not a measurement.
{"material": "monolayer HfS₂ on Ru(10-10)", "family": "contacts to monolayer semiconductors", "design": {"channel": "HfS2", "contact": "Ru", "face": "(10-10)"}, "system": "monolayer HfS₂ on Ru(10-10)", "channel": "HfS₂", "contact": "Ru", "contact_structure": "hcp", "contact_face": "(10-10)", "method": "One unstrained sheet on a slab of the contact, relaxed in r²SCAN+rVV10 by our DFT code, with 0.1 eV of Gaussian smearing, from a structure that the learned potential PET-MAD had chosen and relaxed. The free sheet's HSE06 band edges, with spin–orbit shifts from r²SCAN in VASP, are placed by the electrostatic potential at the sheet's innermost atoms. The values are the cells' weighted mean.", "check_against_measurements": {"summary": "Against published spectra of 18 monolayers on clean conductors (such as those of Bruix et al.), hole barriers were 0.20 eV off (root mean square, and 0.64 at worst), and the change from one channel to another 0.13 eV off, while three monolayer transistors' electron barriers (Xing et al. and Liu et al.) were 0.16 to 0.63 eV under the calculated ones. The change from one contact to another is much less sure: in those spectra it was 0.23 eV off, no better than predicting no change (0.20), and in devices, mostly of thicker flakes that were calculated as one sheet, it was 0.34 eV off against 0.42, a gain that rests on one laboratory's series, with only 5 of 14 large calculated changes measured at half their size or more. One more measured contact gave no result, as its relaxation didn't settle. A later comparison, with one spectrum each of MoSSe, WSSe, PtTe₂, phosphorene, arsenene and PbI₂ (such as that of Sakano et al.), was worse: their hole barriers were 0.38 eV off (0.73 for phosphorene), and a change of channel 0.41 eV, against 0.73 for predicting none. Beyond those, only the dichalcogenides of Mo and W, PtSe₂, InSe and GaSe were compared. The other properties, the metallic compounds and most of the other contacts weren't.", "properties": {"electron barrier": {"bar": "missed, with an error of 0.23 eV in a change of contact in spectra, against 0.20 for predicting no change, though it met the bar in devices and, over all the spectra, for a change of channel", "least_change_taken_as_resolved": "0.45 eV"}, "hole barrier": {"bar": "missed, with an error of 0.23 eV in a change of contact in spectra, against 0.20 for predicting no change, though it met the bar in devices and, over all the spectra, for a change of channel", "least_change_taken_as_resolved": "0.45 eV"}}, "failed": {"a barrier's change between two contacts, against spectra": "an error in a change of 0.23 eV, against a bar of 0.40 and 0.20 for predicting no change, though it beat that against devices"}}, "limits": "This is an ideal, clean and static contact to an undoped sheet, unlike a metal that is evaporated straight onto one. The free sheet's edges are moved rigidly, which leaves out the contact's screening of the gap and the mixing of their states. Barriers read from transistors can be far lower. Only pure Fe, Co and Ni have spin, and no charge density wave is looked for. The sheet can shift one thin slab's work function by up to about 0.3 eV.", "caution": "Some of these results are doubtful; see the notes after them.", "definitions": "The electron barrier is the sheet's conduction edge less the Fermi level, and the hole barrier the Fermi level less its valence edge. The spacing is between the two facing planes of atoms. The work of separation parts the two without letting either relax.", "free_sheet": {"structure": "1T", "lattice_A": [3.633, 3.633], "ionisation_energy_eV": 6.946, "electron_affinity_eV": 4.893}, "values": {"electron_barrier_eV": 0.582, "hole_barrier_eV": 1.471, "work_function_of_slab_underside_eV": 4.86, "vacuum_level_change_on_adding_sheet_eV": 0.261, "rigid_work_of_separation_J_per_m2": 2.058, "spacing_between_outer_planes_A": 1.683}, "cells": [{"contact_thickness": "8 planes", "contact_strains": [0.0106, -0.0135], "area_A2": 137.18, "weight": 0.5, "values": {"electron_barrier_eV": 0.588, "hole_barrier_eV": 1.465, "work_function_of_slab_underside_eV": 4.846, "vacuum_level_change_on_adding_sheet_eV": 0.277, "rigid_work_of_separation_J_per_m2": 2.084, "spacing_between_outer_planes_A": 1.679}, "largest_force_eV_per_A": 0.035, "structure_from_learned_potential": {"cell_A": [[-5.45, -9.439, 0.0], [10.9, -6.293, 0.0], [0.0, 0.0, 26.6]], "symbols": ["Hf", "S", "S", "Hf", "S", "S", "Hf", "S", "S", "Hf", "S", "S", "Hf", "S", "S", "Hf", "S", "S", "Hf", "S", "S", "Hf", "S", "S", "Hf", "S", "S", "Hf", "S", "S", "Hf", "S", "S", "Hf", "S", "S", "Ru", "Ru", "Ru", "Ru", "Ru", "Ru", "Ru", "Ru", "Ru", "Ru", "Ru", "Ru", "Ru", "Ru", "Ru", "Ru", "Ru", "Ru", "Ru", "Ru", "Ru", "Ru", "Ru", "Ru", "Ru", "Ru", "Ru", "Ru", "Ru", "Ru", "Ru", "Ru", "Ru", "Ru", "Ru", "Ru", "Ru", "Ru", "Ru", "Ru", "Ru", "Ru", "Ru", "Ru", "Ru", "Ru", "Ru", "Ru", "Ru", "Ru", "Ru", "Ru", "Ru", "Ru", "Ru", "Ru", "Ru", "Ru", "Ru", "Ru", "Ru", "Ru", "Ru", "Ru", "Ru", "Ru", "Ru", "Ru", "Ru", "Ru", "Ru", "Ru", "Ru", "Ru", "Ru", "Ru", "Ru", "Ru", "Ru", "Ru", "Ru", "Ru", "Ru", "Ru", "Ru", "Ru", "Ru", "Ru", "Ru", "Ru", "Ru", "Ru", "Ru", "Ru", "Ru", "Ru"], "positions_A": [[1.315, -14.881, 17.372], [1.179, -12.791, 18.845], [3.477, -13.876, 16.258], [-0.626, -11.583, 17.456], [-0.39, -9.654, 19.112], [1.256, -10.603, 16.028], [6.689, -17.976, 18.29], [6.69, -15.829, 19.594], [8.16, -16.794, 16.569], [4.832, -14.848, 18.1], [4.654, -12.659, 19.395], [6.72, -13.742, 16.791], [3.041, -11.711, 17.628], [3.009, -9.548, 18.88], [5.084, -10.768, 16.26], [1.126, -8.481, 17.414], [1.39, -6.577, 19.112], [3.026, -7.519, 16.026], [8.528, -14.813, 18.156], [8.489, -12.73, 19.6], [10.002, -13.603, 16.32], [6.61, -11.637, 18.206], [6.512, -9.436, 19.391], [8.491, -10.69, 16.786], [4.906, -8.506, 17.597], [4.894, -6.37, 18.847], [7.011, -7.815, 16.256], [2.951, -5.397, 17.472], [3.259, -3.407, 19.103], [4.793, -4.296, 16.093], [10.313, -11.72, 18.162], [10.282, -9.619, 19.596], [11.85, -10.412, 16.585], [8.503, -8.503, 18.106], [8.306, -6.327, 19.307], [10.402, -7.542, 16.655], [3.124, -11.266, 14.745], [-0.381, -9.218, 14.846], [-4.082, -7.108, 14.536], [4.511, -8.869, 14.75], [0.967, -6.85, 14.812], [-2.696, -4.706, 14.538], [5.929, -6.537, 14.729], [2.225, -4.447, 14.694], [-1.341, -2.346, 14.615], [7.257, -4.226, 14.721], [3.607, -2.065, 14.694], [0.001, -0.026, 14.608], [0.666, -11.427, 13.847], [-2.928, -9.312, 13.863], [4.293, -13.509, 13.891], [2.042, -9.045, 13.813], [-1.546, -6.976, 13.93], [5.669, -11.137, 13.905], [3.418, -6.663, 13.85], [-0.213, -4.603, 13.858], [7.032, -8.764, 13.888], [4.757, -4.321, 13.845], [1.137, -2.23, 13.83], [8.392, -6.417, 13.823], [2.498, -12.455, 12.35], [-1.135, -10.357, 12.35], [-4.769, -8.26, 12.35], [3.86, -10.095, 12.35], [0.227, -7.997, 12.35], [-3.406, -5.9, 12.35], [5.223, -7.735, 12.35], [1.59, -5.637, 12.35], [-2.044, -3.54, 12.35], [6.585, -5.375, 12.35], [2.952, -3.278, 12.35], [-0.681, -1.18, 12.35], [5.45, -3.146, 11.583], [1.817, -1.049, 11.583], [9.083, -5.244, 11.583], [1.362, -10.226, 11.583], [-2.271, -8.128, 11.583], [4.996, -12.324, 11.583], [2.725, -7.866, 11.583], [-0.908, -5.768, 11.583], [6.358, -9.964, 11.583], [4.087, -5.506, 11.583], [0.454, -3.409, 11.583], [7.721, -7.604, 11.583], [7.266, -4.195, 9.987], [3.633, -2.098, 9.987], [0.0, 0.0, 9.987], [3.179, -11.275, 9.987], [-0.454, -9.177, 9.987], [-4.087, -7.08, 9.987], [4.542, -8.915, 9.987], [0.908, -6.817, 9.987], [-2.725, -4.72, 9.987], [5.904, -6.555, 9.987], [2.271, -4.458, 9.987], [-1.362, -2.36, 9.987], [4.769, -4.326, 9.205], [1.135, -2.229, 9.205], [8.402, -6.424, 9.205], [0.681, -11.406, 9.205], [-2.952, -9.308, 9.205], [4.314, -13.504, 9.205], [2.044, -9.046, 9.205], [-1.59, -6.948, 9.205], [5.677, -11.144, 9.205], [3.406, -6.686, 9.205], [-0.227, -4.589, 9.205], [7.039, -8.784, 9.205], [6.585, -5.375, 7.677], [2.952, -3.278, 7.677], [-0.681, -1.18, 7.677], [2.498, -12.455, 7.677], [-1.135, -10.357, 7.677], [-4.769, -8.26, 7.677], [3.86, -10.095, 7.677], [0.227, -7.997, 7.677], [-3.406, -5.9, 7.677], [5.223, -7.735, 7.677], [1.59, -5.637, 7.677], [-2.044, -3.54, 7.677], [4.087, -5.506, 7.0], [0.454, -3.409, 7.0], [7.721, -7.604, 7.0], [5.45, -3.146, 7.0], [1.817, -1.049, 7.0], [9.083, -5.244, 7.0], [1.362, -10.226, 7.0], [-2.271, -8.128, 7.0], [4.996, -12.324, 7.0], [2.725, -7.866, 7.0], [-0.908, -5.768, 7.0], [6.358, -9.964, 7.0]]}, "structure_after_dft": {"cell_A": [[-5.45, -9.439, 0.0], [10.9, -6.293, 0.0], [0.0, 0.0, 26.6]], "symbols": ["Hf", "S", "S", "Hf", "S", "S", "Hf", "S", "S", "Hf", "S", "S", "Hf", "S", "S", "Hf", "S", "S", "Hf", "S", "S", "Hf", "S", "S", "Hf", "S", "S", "Hf", "S", "S", "Hf", "S", "S", "Hf", "S", "S", "Ru", "Ru", "Ru", "Ru", "Ru", "Ru", "Ru", "Ru", "Ru", "Ru", "Ru", "Ru", "Ru", "Ru", "Ru", "Ru", "Ru", "Ru", "Ru", "Ru", "Ru", "Ru", "Ru", "Ru", "Ru", "Ru", "Ru", "Ru", "Ru", "Ru", "Ru", "Ru", "Ru", "Ru", "Ru", "Ru", "Ru", "Ru", "Ru", "Ru", "Ru", "Ru", "Ru", "Ru", "Ru", "Ru", "Ru", "Ru", "Ru", "Ru", "Ru", "Ru", "Ru", "Ru", "Ru", "Ru", "Ru", "Ru", "Ru", "Ru", "Ru", "Ru", "Ru", "Ru", "Ru", "Ru", "Ru", "Ru", "Ru", "Ru", "Ru", "Ru", "Ru", "Ru", "Ru", "Ru", "Ru", "Ru", "Ru", "Ru", "Ru", "Ru", "Ru", "Ru", "Ru", "Ru", "Ru", "Ru", "Ru", "Ru", "Ru", "Ru", "Ru", "Ru", "Ru", "Ru"], "positions_A": [[1.312, -14.892, 17.462], [1.152, -12.756, 18.813], [3.459, -13.906, 16.307], [-0.631, -11.575, 17.352], [-0.411, -9.7, 19.068], [1.305, -10.545, 15.986], [6.699, -17.993, 18.216], [6.68, -15.874, 19.579], [8.128, -16.74, 16.522], [4.821, -14.819, 18.129], [4.659, -12.652, 19.408], [6.724, -13.778, 16.773], [3.066, -11.725, 17.638], [2.983, -9.556, 18.883], [5.115, -10.795, 16.278], [1.098, -8.474, 17.45], [1.413, -6.55, 19.064], [2.997, -7.614, 15.988], [8.498, -14.807, 18.2], [8.478, -12.732, 19.602], [9.971, -13.595, 16.367], [6.58, -11.635, 18.132], [6.497, -9.465, 19.406], [8.508, -10.688, 16.77], [4.902, -8.547, 17.628], [4.84, -6.379, 18.821], [6.991, -7.798, 16.314], [2.938, -5.416, 17.361], [3.268, -3.424, 18.97], [4.894, -4.356, 16.04], [10.288, -11.715, 18.196], [10.304, -9.605, 19.579], [11.786, -10.428, 16.537], [8.461, -8.524, 18.138], [8.307, -6.34, 19.347], [10.352, -7.527, 16.654], [3.156, -11.286, 14.767], [-0.421, -9.214, 14.883], [-4.082, -7.124, 14.542], [4.542, -8.89, 14.763], [0.953, -6.821, 14.861], [-2.683, -4.699, 14.542], [5.928, -6.553, 14.728], [2.249, -4.454, 14.702], [-1.343, -2.33, 14.581], [7.267, -4.217, 14.733], [3.622, -2.081, 14.704], [-0.016, -0.034, 14.579], [0.675, -11.415, 13.854], [-2.928, -9.324, 13.889], [4.296, -13.502, 13.892], [2.044, -9.047, 13.802], [-1.544, -6.976, 13.929], [5.657, -11.133, 13.914], [3.411, -6.676, 13.856], [-0.202, -4.599, 13.883], [7.03, -8.772, 13.887], [4.758, -4.321, 13.824], [1.14, -2.233, 13.844], [8.385, -6.413, 13.833], [2.498, -12.455, 12.348], [-1.135, -10.357, 12.348], [-4.769, -8.26, 12.348], [3.86, -10.095, 12.348], [0.227, -7.997, 12.348], [-3.406, -5.9, 12.348], [5.223, -7.735, 12.348], [1.59, -5.637, 12.348], [-2.044, -3.54, 12.348], [6.585, -5.375, 12.348], [2.952, -3.278, 12.348], [-0.681, -1.18, 12.348], [5.45, -3.146, 11.595], [1.817, -1.049, 11.595], [9.083, -5.244, 11.595], [1.362, -10.226, 11.595], [-2.271, -8.128, 11.595], [4.996, -12.324, 11.595], [2.725, -7.866, 11.595], [-0.908, -5.768, 11.595], [6.358, -9.964, 11.595], [4.087, -5.506, 11.595], [0.454, -3.409, 11.595], [7.721, -7.604, 11.595], [7.266, -4.195, 9.997], [3.633, -2.098, 9.997], [0.0, 0.0, 9.997], [3.179, -11.275, 9.997], [-0.454, -9.177, 9.997], [-4.087, -7.08, 9.997], [4.542, -8.915, 9.997], [0.908, -6.817, 9.997], [-2.725, -4.72, 9.997], [5.904, -6.555, 9.997], [2.271, -4.458, 9.997], [-1.362, -2.36, 9.997], [4.769, -4.326, 9.213], [1.135, -2.229, 9.213], [8.402, -6.424, 9.213], [0.681, -11.406, 9.213], [-2.952, -9.308, 9.213], [4.314, -13.504, 9.213], [2.044, -9.046, 9.213], [-1.59, -6.948, 9.213], [5.677, -11.144, 9.213], [3.406, -6.686, 9.213], [-0.227, -4.589, 9.213], [7.039, -8.784, 9.213], [6.585, -5.375, 7.678], [2.952, -3.278, 7.678], [-0.681, -1.18, 7.678], [2.498, -12.455, 7.678], [-1.135, -10.357, 7.678], [-4.769, -8.26, 7.678], [3.86, -10.095, 7.678], [0.227, -7.997, 7.678], [-3.406, -5.9, 7.678], [5.223, -7.735, 7.678], [1.59, -5.637, 7.678], [-2.044, -3.54, 7.678], [4.087, -5.506, 6.985], [0.454, -3.409, 6.985], [7.721, -7.604, 6.985], [5.45, -3.146, 6.985], [1.817, -1.049, 6.985], [9.083, -5.244, 6.985], [1.362, -10.226, 6.985], [-2.271, -8.128, 6.985], [4.996, -12.324, 6.985], [2.725, -7.866, 6.985], [-0.908, -5.768, 6.985], [6.358, -9.964, 6.985]]}}, {"contact_thickness": "10 planes", "contact_strains": [0.0106, -0.0135], "area_A2": 137.18, "weight": 0.5, "values": {"electron_barrier_eV": 0.575, "hole_barrier_eV": 1.478, "work_function_of_slab_underside_eV": 4.874, "vacuum_level_change_on_adding_sheet_eV": 0.245, "rigid_work_of_separation_J_per_m2": 2.032, "spacing_between_outer_planes_A": 1.687}, "largest_force_eV_per_A": 0.015, "structure_from_learned_potential": {"cell_A": [[-5.45, -9.439, 0.0], [10.9, -6.293, 0.0], [0.0, 0.0, 28.952]], "symbols": ["Hf", "S", "S", "Hf", "S", "S", "Hf", "S", "S", "Hf", "S", "S", "Hf", "S", "S", "Hf", "S", "S", "Hf", "S", "S", "Hf", "S", "S", "Hf", "S", "S", "Hf", "S", "S", "Hf", "S", "S", "Hf", "S", "S", "Ru", "Ru", "Ru", "Ru", "Ru", "Ru", "Ru", "Ru", "Ru", "Ru", "Ru", "Ru", "Ru", "Ru", "Ru", "Ru", "Ru", "Ru", "Ru", "Ru", "Ru", "Ru", "Ru", "Ru", "Ru", "Ru", "Ru", "Ru", "Ru", "Ru", "Ru", "Ru", "Ru", "Ru", "Ru", "Ru", "Ru", "Ru", "Ru", "Ru", "Ru", "Ru", "Ru", "Ru", "Ru", "Ru", "Ru", "Ru", "Ru", "Ru", "Ru", "Ru", "Ru", "Ru", "Ru", "Ru", "Ru", "Ru", "Ru", "Ru", "Ru", "Ru", "Ru", "Ru", "Ru", "Ru", "Ru", "Ru", "Ru", "Ru", "Ru", "Ru", "Ru", "Ru", "Ru", "Ru", "Ru", "Ru", "Ru", "Ru", "Ru", "Ru", "Ru", "Ru", "Ru", "Ru", "Ru", "Ru", "Ru", "Ru", "Ru", "Ru", "Ru", "Ru", "Ru", "Ru", "Ru", "Ru", "Ru", "Ru", "Ru", "Ru", "Ru", "Ru", "Ru", "Ru", "Ru", "Ru", "Ru", "Ru", "Ru", "Ru", "Ru", "Ru", "Ru", "Ru", "Ru", "Ru", "Ru", "Ru"], "positions_A": [[5.335, -20.332, 20.644], [5.335, -18.18, 21.941], [6.805, -19.152, 18.921], [3.477, -17.201, 20.444], [3.3, -15.012, 21.742], [5.367, -16.092, 19.141], [10.865, -23.53, 19.725], [10.727, -21.437, 21.193], [13.018, -22.521, 18.605], [8.921, -20.232, 19.801], [9.156, -18.302, 21.46], [10.8, -19.248, 18.375], [7.174, -17.168, 20.502], [7.136, -15.087, 21.952], [8.65, -15.956, 18.669], [5.259, -13.989, 20.56], [5.156, -11.788, 21.739], [7.139, -13.045, 19.136], [12.587, -20.355, 19.976], [12.557, -18.191, 21.226], [14.63, -19.415, 18.608], [10.67, -17.129, 19.764], [10.938, -15.224, 21.461], [12.565, -16.16, 18.374], [8.96, -14.076, 20.514], [8.926, -11.974, 21.947], [10.502, -12.77, 18.942], [7.149, -10.857, 20.455], [6.957, -8.682, 21.659], [9.05, -9.9, 19.006], [14.453, -17.15, 19.937], [14.444, -15.019, 21.2], [16.562, -16.458, 18.604], [12.505, -14.04, 19.829], [12.809, -12.051, 21.456], [14.348, -12.948, 18.44], [3.148, -11.229, 17.098], [-0.397, -9.208, 17.147], [-4.058, -7.065, 16.887], [4.566, -8.898, 17.077], [0.862, -6.806, 17.041], [-2.704, -4.705, 16.966], [5.894, -6.586, 17.068], [2.245, -4.424, 17.041], [-1.361, -2.386, 16.956], [7.212, -4.186, 17.092], [3.708, -2.138, 17.195], [0.005, -0.028, 16.884], [0.68, -11.405, 16.158], [-2.91, -9.335, 16.276], [4.307, -13.497, 16.251], [2.056, -9.023, 16.196], [-1.576, -6.961, 16.203], [5.67, -11.124, 16.233], [3.394, -6.68, 16.191], [-0.226, -4.59, 16.177], [7.03, -8.777, 16.169], [4.754, -4.346, 16.194], [1.16, -2.232, 16.21], [8.381, -6.43, 16.238], [2.498, -12.455, 14.698], [-1.135, -10.357, 14.698], [-4.769, -8.26, 14.698], [3.86, -10.095, 14.698], [0.227, -7.997, 14.698], [-3.406, -5.9, 14.698], [5.223, -7.735, 14.698], [1.59, -5.637, 14.698], [-2.044, -3.54, 14.698], [6.585, -5.375, 14.698], [2.952, -3.278, 14.698], [-0.681, -1.18, 14.698], [5.45, -3.146, 13.925], [1.817, -1.049, 13.925], [9.083, -5.244, 13.925], [1.362, -10.226, 13.925], [-2.271, -8.128, 13.925], [4.996, -12.324, 13.925], [2.725, -7.866, 13.925], [-0.908, -5.768, 13.925], [6.358, -9.964, 13.925], [4.087, -5.506, 13.925], [0.454, -3.409, 13.925], [7.721, -7.604, 13.925], [7.266, -4.195, 12.348], [3.633, -2.098, 12.348], [0.0, 0.0, 12.348], [3.179, -11.275, 12.348], [-0.454, -9.177, 12.348], [-4.087, -7.08, 12.348], [4.542, -8.915, 12.348], [0.908, -6.817, 12.348], [-2.725, -4.72, 12.348], [5.904, -6.555, 12.348], [2.271, -4.458, 12.348], [-1.362, -2.36, 12.348], [4.769, -4.326, 11.571], [1.135, -2.229, 11.571], [8.402, -6.424, 11.571], [0.681, -11.406, 11.571], [-2.952, -9.308, 11.571], [4.314, -13.504, 11.571], [2.044, -9.046, 11.571], [-1.59, -6.948, 11.571], [5.677, -11.144, 11.571], [3.406, -6.686, 11.571], [-0.227, -4.589, 11.571], [7.039, -8.784, 11.571], [6.585, -5.375, 9.986], [2.952, -3.278, 9.986], [-0.681, -1.18, 9.986], [2.498, -12.455, 9.986], [-1.135, -10.357, 9.986], [-4.769, -8.26, 9.986], [3.86, -10.095, 9.986], [0.227, -7.997, 9.986], [-3.406, -5.9, 9.986], [5.223, -7.735, 9.986], [1.59, -5.637, 9.986], [-2.044, -3.54, 9.986], [4.087, -5.506, 9.207], [0.454, -3.409, 9.207], [7.721, -7.604, 9.207], [5.45, -3.146, 9.207], [1.817, -1.049, 9.207], [9.083, -5.244, 9.207], [1.362, -10.226, 9.207], [-2.271, -8.128, 9.207], [4.996, -12.324, 9.207], [2.725, -7.866, 9.207], [-0.908, -5.768, 9.207], [6.358, -9.964, 9.207], [5.904, -6.555, 7.677], [2.271, -4.458, 7.677], [-1.362, -2.36, 7.677], [7.266, -4.195, 7.677], [3.633, -2.098, 7.677], [0.0, 0.0, 7.677], [3.179, -11.275, 7.677], [-0.454, -9.177, 7.677], [-4.087, -7.08, 7.677], [4.542, -8.915, 7.677], [0.908, -6.817, 7.677], [-2.725, -4.72, 7.677], [3.406, -6.686, 7.0], [-0.227, -4.589, 7.0], [7.039, -8.784, 7.0], [4.769, -4.326, 7.0], [1.135, -2.229, 7.0], [8.402, -6.424, 7.0], [0.681, -11.406, 7.0], [-2.952, -9.308, 7.0], [4.314, -13.504, 7.0], [2.044, -9.046, 7.0], [-1.59, -6.948, 7.0], [5.677, -11.144, 7.0]]}, "structure_after_dft": {"cell_A": [[-5.45, -9.439, 0.0], [10.9, -6.293, 0.0], [0.0, 0.0, 28.952]], "symbols": ["Hf", "S", "S", "Hf", "S", "S", "Hf", "S", "S", "Hf", "S", "S", "Hf", "S", "S", "Hf", "S", "S", "Hf", "S", "S", "Hf", "S", "S", "Hf", "S", "S", "Hf", "S", "S", "Hf", "S", "S", "Hf", "S", "S", "Ru", "Ru", "Ru", "Ru", "Ru", "Ru", "Ru", "Ru", "Ru", "Ru", "Ru", "Ru", "Ru", "Ru", "Ru", "Ru", "Ru", "Ru", "Ru", "Ru", "Ru", "Ru", "Ru", "Ru", "Ru", "Ru", "Ru", "Ru", "Ru", "Ru", "Ru", "Ru", "Ru", "Ru", "Ru", "Ru", "Ru", "Ru", "Ru", "Ru", "Ru", "Ru", "Ru", "Ru", "Ru", "Ru", "Ru", "Ru", "Ru", "Ru", "Ru", "Ru", "Ru", "Ru", "Ru", "Ru", "Ru", "Ru", "Ru", "Ru", "Ru", "Ru", "Ru", "Ru", "Ru", "Ru", "Ru", "Ru", "Ru", "Ru", "Ru", "Ru", "Ru", "Ru", "Ru", "Ru", "Ru", "Ru", "Ru", "Ru", "Ru", "Ru", "Ru", "Ru", "Ru", "Ru", "Ru", "Ru", "Ru", "Ru", "Ru", "Ru", "Ru", "Ru", "Ru", "Ru", "Ru", "Ru", "Ru", "Ru", "Ru", "Ru", "Ru", "Ru", "Ru", "Ru", "Ru", "Ru", "Ru", "Ru", "Ru", "Ru", "Ru", "Ru", "Ru", "Ru", "Ru", "Ru", "Ru", "Ru"], "positions_A": [[5.344, -20.346, 20.561], [5.317, -18.227, 21.929], [6.773, -19.092, 18.871], [3.463, -17.172, 20.47], [3.307, -15.001, 21.755], [5.369, -16.133, 19.115], [10.854, -23.537, 19.829], [10.695, -21.395, 21.174], [12.983, -22.548, 18.667], [8.905, -20.222, 19.708], [9.127, -18.344, 21.421], [10.842, -19.186, 18.346], [7.132, -17.16, 20.552], [7.126, -15.083, 21.949], [8.62, -15.954, 18.721], [5.232, -13.992, 20.47], [5.14, -11.82, 21.752], [7.154, -13.038, 19.11], [12.612, -20.366, 20.003], [12.526, -18.197, 21.248], [14.646, -19.436, 18.626], [10.64, -17.118, 19.815], [10.963, -15.182, 21.404], [12.53, -16.271, 18.341], [8.932, -14.06, 20.541], [8.947, -11.954, 21.926], [10.432, -12.778, 18.884], [7.106, -10.875, 20.482], [6.956, -8.694, 21.703], [8.996, -9.879, 18.998], [14.448, -17.196, 19.986], [14.376, -15.025, 21.171], [16.529, -16.424, 18.678], [12.489, -14.056, 19.688], [12.808, -12.074, 21.317], [14.463, -12.99, 18.382], [3.171, -11.251, 17.1], [-0.401, -9.186, 17.199], [-4.049, -7.062, 16.888], [4.569, -8.918, 17.068], [0.883, -6.809, 17.04], [-2.716, -4.688, 16.934], [5.906, -6.578, 17.077], [2.257, -4.442, 17.048], [-1.383, -2.386, 16.931], [7.237, -4.195, 17.106], [3.679, -2.138, 17.218], [0.009, -0.041, 16.887], [0.681, -11.405, 16.132], [-2.907, -9.336, 16.261], [4.294, -13.494, 16.244], [2.053, -9.031, 16.189], [-1.568, -6.957, 16.212], [5.666, -11.137, 16.214], [3.395, -6.68, 16.163], [-0.221, -4.592, 16.18], [7.023, -8.772, 16.168], [4.762, -4.34, 16.185], [1.158, -2.243, 16.22], [8.386, -6.42, 16.221], [2.498, -12.455, 14.688], [-1.135, -10.357, 14.688], [-4.769, -8.26, 14.688], [3.86, -10.095, 14.688], [0.227, -7.997, 14.688], [-3.406, -5.9, 14.688], [5.223, -7.735, 14.688], [1.59, -5.637, 14.688], [-2.044, -3.54, 14.688], [6.585, -5.375, 14.688], [2.952, -3.278, 14.688], [-0.681, -1.18, 14.688], [5.45, -3.146, 13.93], [1.817, -1.049, 13.93], [9.083, -5.244, 13.93], [1.362, -10.226, 13.93], [-2.271, -8.128, 13.93], [4.996, -12.324, 13.93], [2.725, -7.866, 13.93], [-0.908, -5.768, 13.93], [6.358, -9.964, 13.93], [4.087, -5.506, 13.93], [0.454, -3.409, 13.93], [7.721, -7.604, 13.93], [7.266, -4.195, 12.356], [3.633, -2.098, 12.356], [0.0, 0.0, 12.356], [3.179, -11.275, 12.356], [-0.454, -9.177, 12.356], [-4.087, -7.08, 12.356], [4.542, -8.915, 12.356], [0.908, -6.817, 12.356], [-2.725, -4.72, 12.356], [5.904, -6.555, 12.356], [2.271, -4.458, 12.356], [-1.362, -2.36, 12.356], [4.769, -4.326, 11.575], [1.135, -2.229, 11.575], [8.402, -6.424, 11.575], [0.681, -11.406, 11.575], [-2.952, -9.308, 11.575], [4.314, -13.504, 11.575], [2.044, -9.046, 11.575], [-1.59, -6.948, 11.575], [5.677, -11.144, 11.575], [3.406, -6.686, 11.575], [-0.227, -4.589, 11.575], [7.039, -8.784, 11.575], [6.585, -5.375, 9.998], [2.952, -3.278, 9.998], [-0.681, -1.18, 9.998], [2.498, -12.455, 9.998], [-1.135, -10.357, 9.998], [-4.769, -8.26, 9.998], [3.86, -10.095, 9.998], [0.227, -7.997, 9.998], [-3.406, -5.9, 9.998], [5.223, -7.735, 9.998], [1.59, -5.637, 9.998], [-2.044, -3.54, 9.998], [4.087, -5.506, 9.226], [0.454, -3.409, 9.226], [7.721, -7.604, 9.226], [5.45, -3.146, 9.226], [1.817, -1.049, 9.226], [9.083, -5.244, 9.226], [1.362, -10.226, 9.226], [-2.271, -8.128, 9.226], [4.996, -12.324, 9.226], [2.725, -7.866, 9.226], [-0.908, -5.768, 9.226], [6.358, -9.964, 9.226], [5.904, -6.555, 7.687], [2.271, -4.458, 7.687], [-1.362, -2.36, 7.687], [7.266, -4.195, 7.687], [3.633, -2.098, 7.687], [0.0, 0.0, 7.687], [3.179, -11.275, 7.687], [-0.454, -9.177, 7.687], [-4.087, -7.08, 7.687], [4.542, -8.915, 7.687], [0.908, -6.817, 7.687], [-2.725, -4.72, 7.687], [3.406, -6.686, 6.985], [-0.227, -4.589, 6.985], [7.039, -8.784, 6.985], [4.769, -4.326, 6.985], [1.135, -2.229, 6.985], [8.402, -6.424, 6.985], [0.681, -11.406, 6.985], [-2.952, -9.308, 6.985], [4.314, -13.504, 6.985], [2.044, -9.046, 6.985], [-1.59, -6.948, 6.985], [5.677, -11.144, 6.985]]}}], "notes_on_the_results": {"notes": ["in the first cell, the atoms of the sheet's lowest plane differ in height by 0.8 Å, so the barriers are means over unlike places", "in the second cell, the atoms of the sheet's lowest plane differ in height by 0.8 Å, so the barriers are means over unlike places", "the sheet is bound by over 2 J/m², so mixed states probably fill its gap, and the barriers only say where the free sheet's edges would lie"]}, "run_times": ["starting structure from the learned potential PET-MAD, 2 runs (132 to 156 atoms): 116 to 367 s each on 16 vCPUs (AMD EPYC).", "r²SCAN+rVV10 relaxation in our DFT code, 2 runs (132 to 156 atoms): 854 to 1,038 s each on 60 vCPUs (AMD EPYC).", "r²SCAN+rVV10 single point in our DFT code, 2 runs (132 to 156 atoms): 342 to 464 s each on 60 vCPUs (AMD EPYC).", "r²SCAN+rVV10 single points on the whole and its two parts in our DFT code, 2 runs (132 to 156 atoms): 308 to 483 s each on 60 vCPUs (AMD EPYC)."]}